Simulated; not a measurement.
{"formula": "SnHSe2", "space_group": "Pm", "property": "spin–orbit splittings at the band edges", "method": {"name": "r²SCAN with spin–orbit coupling", "program": "dft", "known_error": "In our tests on 11 semiconductors with no atom heavier than tellurium, r²SCAN's split-off energies were typically 5% under the measured ones (in Carrier and Wei, arXiv:cond-mat/0403409), while its gaps are usually too narrow, and its spin splittings have had only one test against measurement (Sakano et al., arXiv:1205.3005)."}, "notes": ["The bands, and so the gap, were made self-consistent with spin–orbit coupling, with no atom moved.", "Coordinates of k are in the reciprocal axes of the conventional cell."], "caution": "Some of these results are doubtful; see the notes after them.", "values": {"r²SCAN_gap_without_the_coupling_eV": 0.08, "r²SCAN_gap_with_the_coupling_eV": 0.07, "valence_top_at": "near k = (0, 0.04, 0.5)", "conduction_bottom_at": "Γ", "valence_spin_splitting_meV": 39, "valence_spin_splitting_coefficient_α_eV_Å": 0.32, "conduction_spin_splitting_meV": 0, "conduction_spin_splitting_coefficient_α_eV_Å": 0.12}, "structure": {"cell": {"a": 6.721, "b": 4.143, "c": 7.149, "beta": 91.8}, "sites": [["Sn", "1a", 0, 0, 0], ["Sn", "1b", 0.4281, 0.5, 0.8228], ["H", "2c", 0.6122, 0.2456, 0.268], ["Se", "1a", 0.2636, 0, 0.6499], ["Se", "1a", 0.7507, 0, 0.3522], ["Se", "1b", 0.3019, 0.5, 0.1495], ["Se", "1b", 0.7944, 0.5, 0.779]], "relaxed_in": "r²SCAN+rVV10", "starting_structure": "a calculated one from the Alexandria database"}, "ground_state": {"method": "r²SCAN+rVV10", "program": "dft", "energy_above_hull_meV_per_atom": 130, "magnetic_order": "none"}, "notes_on_the_results": {"notes": ["r²SCAN's gap with the coupling, 0.07 eV, is well under HSE06's with spin–orbit coupling, 0.41, which can make the spin splittings many times too large.", "Without the coupling, neither edge is a threefold level that lies clear of the other bands, so no split-off energy is given.", "Spins at the valence edge: the band's two branches lie 39 meV apart. The edge lies 0.063 Å⁻¹ from the zone-boundary point k = (0, 0, 0.5), where time reversal makes them meet, and 15 meV higher than the band there. Near that point they part by 2αk, with a linear coefficient α of 0.32 eV Å along [0 1 0], 0.13 along [3 0 −1], and next to nothing at right angles to both. The spins mix Rashba's pattern with Dresselhaus's. Their component along any one axis makes up at most 86% of their squared length, with each direction of k weighted by its splitting squared. Rashba's pattern makes up 63% of the spins' squared length, with the same weights.", "Spins at the conduction edge: the band's two branches lie within 1 meV of each other. Near Γ they part by 2αk, with a linear coefficient α of 0.12 eV Å roughly across [1 0 0] and next to nothing along it. The spins circle round the point at right angles to k, in Rashba's pattern. Their component along any one axis makes up at most 53% of their squared length, with each direction of k weighted by its splitting squared. Rashba's pattern makes up 85% of the spins' squared length, with the same weights.", "The remaining notes are on the crystal's structure and ground state.", "The crystal's relaxation moved far from the starting structure.", "In r²SCAN+rVV10, a gap as narrow as this crystal's is often half the real one, or less."]}, "run_times": {"this_property": ["r²SCAN single point (8 atoms, 48 k-points): 15 s on 4 vCPUs (Intel Xeon).", "r²SCAN single point (8 atoms, 450 k-points): 14 s on 16 vCPUs (Intel Xeon).", "r²SCAN single point with band energies (8 atoms, 120 k-points, bands at 193 k-points): 15 s on 16 vCPUs (Intel Xeon).", "r²SCAN single point with band energies, 2 runs (8 atoms, 120 k-points): 27 s (bands at 15 k-points) and 34 s (bands at 44 k-points) on 4 vCPUs (Intel Xeon).", "r²SCAN+SOC single point with band energies (8 atoms, 72 k-points, with a search for the band edges over many further k-points): 14 s on 16 vCPUs (AMD EPYC).", "Together these used 17 vCPU-minutes."]}}